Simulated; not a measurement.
{"formula": "Hf2Nb3Si4", "space_group": "P2_1/c", "property": "electric field gradients and quadrupole couplings", "method": {"name": "r²SCAN", "program": "dft", "known_error": "In our tests on 74 crystals, 83 quadrupole couplings of various elements lay typically 10% from the measured ones, and within 25% four times in five, though small ones can be far off."}, "notes": ["The gradients are for atoms at rest. Vzz is the tensor's principal value of largest size. A coupling is the size of eQVzz/h, for the isotope's tabulated quadrupole moment Q (Stone, IAEA, INDC(NDS)-0833, 2021). A site's number counts its element's sites in the structure's order.", "Spin–orbit coupling is left out, which can move the gradients at and beside Hf. In our tests it moved some heavy elements' by next to nothing, and Bi's in Bi₂Se₃ by over half."], "caution": "Some of these results are doubtful; see the notes after them.", "values": {"sites": {"Hf": {"Vzz_1e21_V_per_m2": 6.6, "asymmetry": 0.51, "isotope": "177Hf", "quadrupole_coupling_size_MHz": 538, "highest_NQR_line_MHz": 112}, "Nb1": {"Vzz_1e21_V_per_m2": 4.07, "asymmetry": 0.24, "Vzz_axis": "at 89° to its shortest bond (to Si)", "isotope": "93Nb", "quadrupole_coupling_size_MHz": 31.5, "highest_NQR_line_MHz": 5.22}, "Nb2": {"Vzz_1e21_V_per_m2": 3.26, "asymmetry": 0.98, "isotope": "93Nb", "quadrupole_coupling_size_MHz": 25.2, "highest_NQR_line_MHz": 3.85}, "Si1": {"Vzz_1e21_V_per_m2": 2.47, "asymmetry": 0.82}, "Si2": {"Vzz_1e21_V_per_m2": -3.16, "asymmetry": 0.48}}}, "structure": {"cell": {"a": 6.845, "b": 6.843, "c": 6.683, "beta": 109.33}, "sites": [["Hf", "4e", 0.3111, 0.1712, 0.4377], ["Nb", "2a", 0, 0, 0], ["Nb", "4e", 0.2496, 0.6781, 0.2539], ["Si", "4e", 0.0108, 0.1259, 0.6291], ["Si", "4e", 0.4243, 0.5333, 0.6443]], "relaxed_in": "r²SCAN", "starting_structure": "a calculated one from the Alexandria database"}, "ground_state": {"method": "r²SCAN", "program": "dft", "energy_above_hull_meV_per_atom": 0, "magnetic_order": "none"}, "notes_on_the_results": {"notes": ["By Löwdin's projections, Nb1's d orbitals hold 4.41 electrons, and dxy + dx²−y² − (dxz + dyz)/2 − dz² is 0.00, with z along the axis of Vzz; Nb2's d orbitals hold 4.56 electrons, and dxy + dx²−y² − (dxz + dyz)/2 − dz² is +0.05, with z along the axis of Vzz. These counts move charge from anions to cations, so they compare only between sites with like neighbours, and to about 0.03 electron. A positive imbalance makes Vzz more positive, but uneven p orbitals, which aren't counted, often outweigh it.", "At Hf, Si1 and Si2, a coarser mesh of k-points may change the gradient by up to a quarter, or by 0.04 × 10²¹ V/m² where it is small.", "Where the asymmetry is near 1, Vzz's sign and axis say little."]}, "run_times": {"this_property": ["r²SCAN single point with electric field gradients, 2 runs (18 atoms): 20 s (336 k-points) and 32 s (640 k-points) on 16 vCPUs (AMD EPYC).", "r²SCAN single point (18 atoms, 336 k-points): 31 s on 16 vCPUs (AMD EPYC).", "Together these used 22 vCPU-minutes."]}}